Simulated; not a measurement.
{"formula": "Zr6PtGe2", "space_group": "P-62m", "property": "orbital make-up of the electronic states", "method": {"name": "r²SCAN, with Löwdin's projections of the states", "program": "our DFT code", "known_error": "In our tests on 61 crystals, our DFT code and VASP agreed within 0.05 eV on a centre and 1 point on a share nine times in ten, but another choice of orbitals often changes a share by 10 to 60% of itself, and typically moves a centre by 0.1 eV, or by 0.3 for an early metal's d and 0.7 for a metal's p."}, "notes": ["Our DFT code projects the states on free atoms' orbitals, made orthogonal by Löwdin's method, and our own script averages over energy, so counts and shares are approximate.", "A shell's centre is the mean energy of the middle 80% of its filled states, over all its element's atoms, and its marks are the means around their 10% and 90% points. Its count includes its share of the bonds, so a formally empty shell has one too.", "Energies are from the Fermi level, and states are counted down to −12 eV, or −17 for Zr 4d, Ge 4s and Ge 4p. A shell may have gaps between its marks, so its centre is a mean and needn't be a level. Weight in a distant band can pull a mark far out, and the centre too.", "Densities of states are of both spins, and are converged to about 5%, except beside narrow peaks and in dips. Those at the Fermi level are averaged over about 0.1 eV, so beside a steep edge they take in its tail.", "The rest of the states lies in shells that aren't named, such as most elements' outer s, or in no orbital, as between the atoms. Most metals' empty p shells aren't projected on, so their neighbours' counts and shares take in part of that weight.", "These states are calculated without spin–orbit coupling, which would split Pt 5d."], "structure": {"cell": {"a": 7.625, "c": 3.648}, "sites": [["Zr", "3f", 0.411, 0, 0], ["Zr", "3g", 0.7388, 0, 0.5], ["Pt", "1a", 0, 0, 0], ["Ge", "2d", "1/3", "2/3", 0.5]], "relaxed_in": "r²SCAN", "starting_structure": "a calculated one from the Alexandria database"}, "values": {"filled_shells": {"Zr 4d": {"electrons_per_atom": 3.1, "centre_eV": -1.6, "lower_mark_eV": -4.8, "upper_mark_eV": -0.2}, "Pt 5d": {"electrons_per_atom": 8.7, "centre_eV": -4.39, "lower_mark_eV": -4.8, "upper_mark_eV": -3.1}, "Ge 4s": {"electrons_per_atom": 1.4, "centre_eV": -8.66, "lower_mark_eV": -9.3, "upper_mark_eV": -6.5}, "Ge 4p": {"electrons_per_atom": 3.1, "centre_eV": -2.56, "lower_mark_eV": -4.0, "upper_mark_eV": -0.9}}, "states_at_the_fermi_level_per_eV_per_atom": 0.88, "mean_states_per_eV_per_atom_in_ranges_from_the_fermi_level": {"−1.5 to 0 eV": 1.03, "−0.3 to 0 eV": 1.19, "0 to 0.3 eV": 0.73, "0 to 1.5 eV": 0.58}, "shares_at_the_fermi_level_percent": {"Zr 4d": 80, "Ge 4p": 3, "Pt 5d": 3, "the rest": 14}, "states_at_the_fermi_level_per_eV_per_atom_of_its_element": {"Zr 4d": 1.05, "Pt 5d": 0.23, "Ge 4s": 0.008, "Ge 4p": 0.14}}, "ground_state": {"method": "r²SCAN", "program": "our DFT code", "energy_above_hull_meV_per_atom": 49, "magnetic_order": "none"}, "notes_on_the_results": {"notes": ["Within 1.5 eV of the Fermi level the density of states, per eV and atom and averaged over about 0.1 eV, is highest (1.38) at −0.65 eV. It stays above half of that from −1.33 to +0.23 eV. Within 1.5 eV of the Fermi level it is lowest (0.35) at −1.45 eV."]}, "run_times": {"this_property": ["Our DFT code, r²SCAN single point with density of states (9 atoms, 360 k-points, 1,800-point k-mesh for the density of states): 34 s on 16 vCPUs (AMD EPYC)."]}}